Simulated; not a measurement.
{"formula": "Na2MoO4", "space_group": "Fd-3m", "property": "an error bar on a formation energy", "method": {"name": "BEEF-vdW's ensemble, starting from the crystal as relaxed in r²SCAN", "program": "VASP 6.6.1", "settings": {"compare": "elements"}, "run_in": "BEEF-vdW", "as_run": ["Energies in BEEF-vdW, by VASP. Each spread is one standard deviation over its ensemble of functionals, with the structures and densities held.", "The crystal was relaxed again in BEEF-vdW, without spin, as its ground state had no moments, and its volume grew by 6.1%."], "by_quantity": ["formation energy: BEEF-vdW, with its ensemble's spread"], "in_general": "The crystal, its elements and competing phases are relaxed in BEEF-vdW, a trained functional with an ensemble of variants (Wellendorff et al., 2012). Of our 124 nonmagnetic compounds, 65% had a measured enthalpy within one spread. BEEF-vdW's formation enthalpies were 0.18 eV per atom too shallow for insulators, 0.12 for carbides, nitrides and borides, and about right for intermetallics. The spread misses errors that all variants share, as in NiO. VASP gives the energies, their parts, forces and stresses, and ASE makes the ensemble's members from the parts. Our own scripts step the structures to their minima, take differences between phases, and work out the members' spread and shares."}, "notes": ["Energies in BEEF-vdW, by VASP. Each spread is one standard deviation over its ensemble of functionals, with the structures and densities held.", "It wasn't set against any competing phase."], "values": {"formation_energy_in_BEEF-vdW_in_eV_per_atom": -2.131, "spread_of_the_formation_energy_over_BEEF-vdW's_ensemble_in_eV_per_atom": 0.208}, "structure": {"origin_choice": 2, "cell": {"a": 9.067}, "sites": [["Na", "16c", 0, 0, 0], ["Mo", "8b", 0.375, 0.375, 0.375], ["O", "32e", 0.2621, 0.2621, 0.2621]], "relaxed_in": "r²SCAN", "starting_structure": "a measured one from the Crystallography Open Database"}, "notes_on_the_results": {"notes": ["The crystal was relaxed again in BEEF-vdW, without spin, as its ground state had no moments, and its volume grew by 6.1%.", "Formation energy: −2.131 eV per atom, with a spread of 0.208, from bcc Na (space group Im-3m), bcc Mo (space group Im-3m) and O₂ molecules."], "on_the_method": {"uncertainty_of_the_calculation": {"formation energy": "0.21 eV per atom"}}}, "run_times": {"this_calculation": ["VASP, BEEF-vdW single point, 2 runs (14 atoms): 19 s (3×3×3 k-mesh, light settings) and 55 s (5×5×5 k-mesh) on 16 vCPUs (Intel Xeon).", "The learned potential PET-OMat, finite-difference Hessian to precondition DFT's relaxation (14 atoms): 10 s on 4 vCPUs (AMD EPYC).", "VASP, BEEF-vdW relaxation (14 atoms, 3×3×3 k-mesh, 4 steps): 82 s on 16 vCPUs (Intel Xeon).", "VASP, BEEF-vdW single point with its error ensemble, 4 runs: from 9 s (1 atom, 15×15×15 k-mesh) to 4.4 min (2 atoms, 1 k-point, spin-polarised) on 16 vCPUs, summing to 5.5 min.", "Together these used 2.2 vCPU-hours."]}}